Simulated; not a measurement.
{"formula": "Rb3UF7", "space_group": "Cm", "property": "phonon spectrum", "method": {"name": "harmonic phonons by finite displacements in r²SCAN+U", "program": "The DFT code for the forces and phonopy 4.13 for the dynamical matrices, with our own scripts for the force constants, their interpolation and the sums", "known_error": "In our tests of r²SCAN on magnetic insulators, mostly with a U, the highest optical frequency at Γ, without any longitudinal shift, was typically 1% from the measured one and at worst 35% (17 crystals), and the entropy, which lacks the spins' part, up to 22% too low (4). Those tests had phonopy's usual interpolation, and not this one, which hasn't been tested against measurement. It's least sure for the softest sound waves, which it can make too stiff or too soft, and so for the displacements, above all in layers, chains or molecules."}, "notes": ["The force constants are from frozen waves at 8 distinct wavevectors, on a superlattice that is at least 12 Å across.", "Its magnetic state has less symmetry than its space group, as has any distortion that comes with it, which can split modes, and where it makes two kinds of one named point, the softer is listed.", "The LO–TO splitting is from Born charges and ε∞ found by perturbation theory with PBEsol+U, on the crystal as relaxed in PBEsol+U, with a U of 4 eV on uranium, so the longitudinal modes and the highest frequency are less sure than the rest.", "The optical frequencies at Γ are without the shift of the longitudinal modes.", "The sums over the modes are given whether or not the crystal survives to each temperature, and leave out anharmonicity, thermal expansion and the spins' part.", "An instability between the calculated wavevectors could be missed, as could a weak one to a uniform strain.", "The Debye temperature is that of a Debye spectrum with the same mean frequency, and can lie far from the usual one, which rests on the sound waves.", "Wavevectors q are in the reciprocal axes of the conventional cell.", "The vibrations are calculated without spin–orbit coupling, which can shift them with such heavy atoms.", "The remaining notes are on the crystal's structure and ground state.", "The ground state's moments on uranium are the spins alone, without the orbital moments that spin–orbit coupling brings. The real moments on uranium, and their order, may be quite different, or they may vanish.", "An order of f orbitals can distort a crystal far more here than it really does.", "In our tests on UO₂, CeO₂ and CeF₃, the gap in r²SCAN+U was about 1 to 3 eV too narrow (against the measured gaps in Chen and Kaltsoyannis, J. Phys. Chem. C 126, 11426, 2022; Lukens et al., Chemical Science, 2023; and Itoh et al., Journal of Luminescence, 2009).", "With spin–orbit coupling a gap in r²SCAN+U is usually too narrow, so it needn't be nearer the real one than the gap without.", "r²SCAN+U can choose the wrong magnetic order, or give one to a crystal that really has none."], "caution": "Some of these results are doubtful; see the notes after them.", "structure": {"cell": {"a": 9.023, "b": 8.674, "c": 7.35, "beta": 124.29}, "sites": [["Rb", "2a", 0, 0, 0], ["Rb", "4b", 0.0048, 0.2638, 0.5189], ["U", "2a", 0.4602, 0, -0.0141], ["F", "2a", 0.1499, 0, 0.7599], ["F", "2a", 0.3653, 0, 0.2087], ["F", "2a", 0.6322, 0, 0.8559], ["F", "4b", 0.1349, 0.3193, 0.2315], ["F", "4b", 0.3736, 0.2174, 0.7832]], "relaxed_in": "r²SCAN+U (U = 1 eV on uranium)", "starting_structure": "a calculated one from the Alexandria database"}, "values": {"has_imaginary_modes": false, "highest_frequency_cm-1": 489, "optical_frequencies_at_gamma_cm-1": [53, 66, 68, 79, 82, 90, 98, 99, 108, 114, 118, 122, 132, 140, 164, 183, 196, 200, 207, 213, 226, 269, 276, 301, 330, 338, 342, 361, 363, 488], "highest_longitudinal_frequency_at_gamma_cm-1": 489, "frequencies_at_zone_boundary_cm-1": {"q = (1, 0, 1/2)": [27, 37, 51, 54, 55, 57, 71, 80, 83, 96, 99, 112, 118, 123, 130, 141, 154, 174, 185, 198, 210, 215, 219, 241, 261, 269, 314, 341, 350, 358, 366, 382, 486], "q = (1/2, 1/2, 0)": [30, 33, 46, 60, 64, 70, 78, 83, 86, 94, 98, 108, 109, 117, 128, 136, 147, 170, 185, 195, 200, 215, 218, 242, 260, 279, 310, 323, 342, 354, 366, 417, 487], "q = (1, 0, 0)": [31, 37, 40, 51, 60, 64, 69, 73, 90, 96, 100, 116, 116, 124, 128, 134, 153, 180, 188, 200, 202, 214, 223, 251, 256, 265, 313, 325, 354, 358, 362, 397, 487], "q = (1/2, 1/2, 1/2)": [32, 35, 42, 50, 61, 73, 79, 81, 90, 94, 105, 109, 113, 117, 124, 135, 146, 169, 183, 194, 202, 218, 222, 241, 261, 272, 308, 316, 348, 353, 361, 424, 488], "q = (0, 0, 1/2)": [33, 40, 49, 54, 59, 59, 74, 81, 84, 89, 103, 109, 116, 118, 120, 129, 138, 164, 184, 199, 202, 207, 215, 237, 277, 283, 301, 325, 331, 350, 371, 430, 489]}, "dispersion_cm-1": {"(ζ, 0, 0)": {"ζ = 0": [0, 0, 0, 53, 66, 68, 80, 83, 90, 99, 100, 108, 118, 119, 122, 134, 140, 171, 183, 196, 200, 208, 213, 246, 269, 276, 302, 330, 340, 359, 362, 416, 489], "ζ = 1/2*": [27, 31, 51, 56, 63, 65, 76, 77, 85, 92, 100, 109, 116, 121, 124, 136, 146, 174, 188, 195, 202, 210, 215, 247, 261, 275, 307, 328, 340, 368, 372, 398, 487], "ζ = 1": [31, 37, 40, 51, 60, 64, 69, 73, 90, 96, 100, 116, 116, 124, 128, 134, 153, 180, 188, 200, 202, 214, 223, 251, 256, 265, 313, 325, 354, 358, 362, 397, 487]}, "(0, ζ, 0)": {"ζ = 0": [0, 0, 0, 62, 67, 68, 79, 82, 90, 98, 101, 108, 114, 118, 127, 133, 140, 164, 184, 196, 207, 210, 224, 229, 269, 276, 302, 330, 339, 343, 362, 434, 488], "ζ = 1/2*": [26, 28, 43, 46, 63, 73, 77, 79, 86, 98, 104, 108, 112, 120, 129, 131, 145, 170, 186, 198, 207, 211, 223, 239, 261, 274, 305, 328, 341, 354, 360, 420, 488], "ζ = 1": [31, 37, 40, 51, 60, 64, 69, 73, 90, 96, 100, 116, 116, 124, 128, 134, 153, 180, 188, 200, 202, 214, 223, 251, 256, 265, 313, 325, 354, 358, 362, 397, 487]}, "(0, 0, ζ)": {"ζ = 0": [0, 0, 0, 53, 67, 70, 79, 85, 90, 98, 99, 112, 115, 121, 122, 134, 141, 166, 185, 198, 202, 210, 215, 240, 269, 276, 301, 330, 340, 346, 362, 428, 488], "ζ = 1/4*": [20, 23, 40, 51, 63, 67, 75, 82, 86, 94, 104, 111, 116, 119, 121, 133, 139, 165, 184, 199, 201, 208, 215, 238, 274, 280, 301, 327, 334, 349, 368, 429, 489], "ζ = 1/2": [33, 40, 49, 54, 59, 59, 74, 81, 84, 89, 103, 109, 116, 118, 120, 129, 138, 164, 184, 199, 202, 207, 215, 237, 277, 283, 301, 325, 331, 350, 371, 430, 489]}}, "density_of_states": {"bin_width_cm-1": 25, "percent_of_modes": [1, 9, 10, 12, 12, 8, 3, 6, 9, 3, 4, 2, 4, 6, 5, 2, 2, 0, 0, 3]}, "mean_frequency_cm-1": 183, "mean_frequency_by_element_cm-1": {"Rb": 85, "U": 124, "F": 233}, "debye_temperature_of_the_mean_frequency_K": 351, "widest_gap_cm-1": 50, "branch_groups": [{"branches": 17, "range_cm-1": [0, 154], "kinetic_energy_percent": {"Rb": 52, "F": 35, "U": 13}}, {"branches": 9, "range_cm-1": [164, 283], "kinetic_energy_percent": {"F": 94}}, {"branches": 6, "range_cm-1": [301, 436], "kinetic_energy_percent": {"F": 92}}, {"branches": 1, "range_cm-1": [486, 489], "kinetic_energy_percent": {"F": 100}}], "zero_point_energy_meV_per_atom": 34.0, "vibrational_free_energy_meV_per_atom": {"50 K": 33, "100 K": 28, "200 K": 7, "298 K": -25, "600 K": -164, "1000 K": -407}, "vibrational_entropy_J_per_K_mol_atoms": {"50 K": 5.6, "100 K": 13.8, "200 K": 26.4, "298 K": 35.2, "600 K": 51.9, "1000 K": 64.4}, "isochoric_heat_capacity_J_per_K_mol_atoms": {"50 K": 8.5, "100 K": 15.1, "200 K": 21.0, "298 K": 22.9, "600 K": 24.4, "1000 K": 24.7}, "isochoric_specific_heat_at_298_K_J_per_g_K": 0.401, "mean_on_site_force_constant_N_per_m": {"Rb": 43, "U": 409, "F": 75}, "rms_displacement_along_one_axis_at_298_K_Å": {"Rb": 0.154, "U": 0.119, "F": 0.169}, "rms_displacement_along_one_axis_at_0_K_Å": {"Rb": 0.053, "U": 0.034, "F": 0.074}, "rms_displacement_by_axis_at_298_K_Å": {"Rb": {"a": 0.144, "b": 0.157, "c": 0.16}, "U": {"a": 0.113, "b": 0.127, "c": 0.122}, "F": {"a": 0.159, "b": 0.176, "c": 0.171}}}, "ground_state": {"method": "r²SCAN+U", "program": "dft", "energy_above_hull_meV_per_atom": 16, "magnetic_order": "ferromagnetic", "kind_of_order_is_decided_in_this_method": false}, "notes_on_the_results": {"notes": ["For the interpolation, each force constant, apart from the dipoles' part, which is summed by Ewald's method, is shared among its pair's periodic images, with weights that fall as the seventh power of their distance, and the shares are then adjusted to meet Born and Huang's conditions of rotational invariance and zero stress. That leaves the modes at the superlattice's own wavevectors as they were calculated.", "The zone's boundary is listed only where a wave doubles the cell. The softest mode there has 59% of its kinetic energy on Rb, 21% on U and 20% on F.", "The forces are those of its calculated ferromagnetic order at 0 K.", "Its d or f orbitals are ordered, and how its modes split depends on which of their states the search found.", "The dispersion's lines are in the reciprocal axes of the conventional cell, and run from Γ up to the wave that doubles the primitive cell. A point with * is interpolated, which is least sure for the lowest branches, and can make a real mode imaginary, or an imaginary one real. At ζ = 0 the longitudinal modes have their shift for that direction. The moments make some equivalent directions unlike. Each line is only one of those, and its indices don't say which.", "The remaining notes are on the crystal's structure and ground state.", "The magnetic order is undecided, since the lowest states are too close to rank with confidence.", "An order of the f orbitals strains the crystal by up to 1.2% and shifts atoms by up to 0.09 Å, which is averaged out in the structure that is given."]}, "run_times": {"this_property": ["r²SCAN+U single point, 298 runs (spin-polarised): from 55 s (11 atoms, 144 k-points) to 11 min (22 atoms, 72 k-points) on 16 vCPUs, summing to 22 h.", "PBEsol+U single point, 4 runs (11 atoms, spin-polarised): from 13 s (3×3×3 k-mesh, light settings) to 99 s (45 k-points) on 4 vCPUs (Intel Xeon), summing to 2.9 min.", "PBEsol+U search for the lowest filling of the orbitals, 2 runs (11 atoms, 12 k-points, spin-polarised, light settings): 19 to 48 s each on 4 vCPUs (Intel Xeon).", "PBEsol+U relaxation, 2 runs (11 atoms, spin-polarised): 2.8 min (45 k-points, 12 steps) and 3.3 min (180 k-points, 2 steps) on 16 vCPUs (Intel Xeon).", "PBEsol+U single point with band energies, 2 runs (11 atoms, 180 k-points, spin-polarised): 41 s (bands at 61 k-points) and 1.8 min (bands at 199 k-points) on 16 vCPUs (Intel Xeon).", "PBEsol+U DFPT permittivity and Born charges with their ground state (11 atoms, 45 k-points, spin-polarised): 5.7 min on 16 vCPUs (Intel Xeon).", "phonopy, phonon spectrum and thermal properties from given force constants (11 atoms): 5 s on 4 vCPUs (AMD EPYC).", "phonopy, phonon spectrum and thermal properties from given force constants (11 atoms): 27 s on 1 vCPU (Intel Xeon).", "phonopy, phonon density of states from given force constants (11 atoms): 10 s on 1 vCPU (Intel Xeon).", "phonopy, phonon dispersion from given force constants (11 atoms): 1 s on 1 vCPU (Intel Xeon).", "Together these used 353 vCPU-hours."]}}